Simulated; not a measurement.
{"material": "amorphous Y₂Zr₂O₇ on Ge", "family": "amorphous insulators on silicon, germanium and other cubic channels", "design": {"channel": "Ge", "host": "Zr", "guest": "Y", "share": 0.5, "nitrogen": 0}, "what": "one periodic stack of partly crystallised Y₂Zr₂O₇ and Ge(001), with two interfaces", "formula": "Y22Zr22Ge88O93", "method": "A stack is periodic, with two abrupt interfaces on Ge(001), and has no native oxide, interlayer, hydrogen or fixed charge. The insulator has just enough extra anions to take the electrons of the faces' cut bonds. The insulator was melted and quenched between the faces by the learned potential PET-MAD, with every mass set to 25 u, under restraints that keep the channel whole, its back bonds free of anions, the anions apart and the film unpolarised. Then r²SCAN relaxed it for up to about eight steps at one k-point, with the channel's inner planes held, and lined up the two sides by the potentials at their atoms. The insulator's edges are medians over 6 cells of the glass alone, which PET-MAD quenched and r²SCAN relaxed. They are from PBE0 with 1/ε∞ of exact exchange, in one snapshot of PET-MAD's zero-point and 300 K vibrations. The channel's edges are HSE06's at r²SCAN's lattice, with the valence edge raised as spin–orbit coupling raises r²SCAN's. The code is our DFT code, but for the channel's lattice and spin–orbit shift and the glass's ε∞, which are VASP's.", "check_against_measurements": {"summary": "This method failed its check, against internal photoemission from one group on 12 channels and photoemission from seven groups on silicon. Between channels, a change in the insulator's conduction edge over the channel's valence edge was 0.68 eV off (root mean square), where 0.5 was allowed and predicting no change gives 0.70. A change of insulator was 0.69 eV off for electrons, against 0.64, and 0.87 for holes, against 0.92. Without silica, both were about twice as far off as predicting no change. Against internal photoemission, the conduction edges of insulators other than silica lay 0.5 eV too low on silicon, on average, and 0.5 eV too high on germanium. Barriers for holes were 0.7 eV too high on average, and Al₂O₃'s and HfO₂'s on silicon 0.9 to 2.3 eV too high. Nine of the alloy channels weren't compared, SiGe among them. The channel's gap, which the barrier for electrons subtracts, is unchecked, as are the density, the permittivity and the bonds.", "properties": {}}, "caveats": ["The potential feels no long-range field, and it sets where the ions near the interface end up, and so the interface's dipole. Melting eight pairs again in r²SCAN moved their mean barriers by up to 0.7 eV, and the standard errors leave that out.", "A stack has a gap if r²SCAN gives it over 0.3 eV at its one k-point. The others are averaged in, and the mean is unsound if they are the majority.", "By our own rule, a cell is partly crystallised if its cations' strongest Bragg peak is over half a perfect crystal's. Glassy ones have 0.15 to 0.4 of it, and some lie between.", "The hybrid's gaps of these glasses can miss those of real films by about 2 eV either way. Silica's is 9.9 eV against a measured 8.9 (Afanas'ev and Stesmans, 2000)."], "this_stack": {"electron_barrier_ev": 2.51, "hole_barrier_ev": 2.598, "r2scan_gap_at_one_k_point_ev": 0.942}, "mean_of_all_stacks": {"electron_barrier_ev": 2.474, "hole_barrier_ev": 2.634, "percent_with_a_gap": 100.0}, "partly_crystallised": true, "strongest_bragg_peak_of_the_cations": 0.534, "mean_atom_of_the_channel_faces": {"bonds_to_insulator_anions": 2.0, "bonds_to_insulator_cations": 0.0, "bonds_along_the_face": 0.0, "share_with_under_four_bonds": 0.0}, "largest_force_left_ev_angstrom": 0.25, "quench_ps": 13.8, "structure_from_learned_potential": {"lattice_angstrom": [[11.361, 0.0, 0.0], [0.0, 11.361, 0.0], [0.0, 0.0, 32.333]], "sites_fractional": [["Ge", 0.0306, 0.0263, 0.4389], ["Ge", 0.2519, 0.2495, 0.4343], ["Ge", 0.0186, 0.525, 0.4381], ["Ge", 0.2436, 0.7306, 0.4358], ["Ge", 0.5372, 0.0167, 0.4428], ["Ge", 0.7424, 0.2292, 0.4399], ["Ge", 0.5289, 0.5122, 0.4445], ["Ge", 0.7341, 0.728, 0.442], ["Ge", 0.1265, 0.3826, 0.3941], ["Ge", 0.3915, 0.1233, 0.3971], ["Ge", 0.1308, 0.8756, 0.3958], ["Ge", 0.3869, 0.6168, 0.3967], ["Ge", 0.6315, 0.3737, 0.3978], ["Ge", 0.878, 0.1213, 0.3954], ["Ge", 0.6304, 0.8704, 0.3971], ["Ge", 0.8728, 0.6275, 0.3956], ["Ge", 0.0002, 0.2517, 0.3522], ["Ge", 0.2563, 0.0028, 0.3528], ["Ge", 0.9997, 0.7536, 0.3524], ["Ge", 0.2555, 0.5029, 0.3514], ["Ge", 0.5048, 0.2546, 0.3524], ["Ge", 0.7519, 0.9966, 0.3522], ["Ge", 0.5005, 0.7515, 0.3527], ["Ge", 0.7523, 0.4983, 0.3523], ["Ge", 0.125, 0.125, 0.3074], ["Ge", 0.375, 0.375, 0.3074], ["Ge", 0.125, 0.625, 0.3074], ["Ge", 0.375, 0.875, 0.3074], ["Ge", 0.625, 0.125, 0.3074], ["Ge", 0.875, 0.375, 0.3074], ["Ge", 0.625, 0.625, 0.3074], ["Ge", 0.875, 0.875, 0.3074], ["Ge", 0.0, 0.0, 0.2635], ["Ge", 0.25, 0.25, 0.2635], ["Ge", 0.0, 0.5, 0.2635], ["Ge", 0.25, 0.75, 0.2635], ["Ge", 0.5, 0.0, 0.2635], ["Ge", 0.75, 0.25, 0.2635], ["Ge", 0.5, 0.5, 0.2635], ["Ge", 0.75, 0.75, 0.2635], ["Ge", 0.125, 0.375, 0.2196], ["Ge", 0.375, 0.125, 0.2196], ["Ge", 0.125, 0.875, 0.2196], ["Ge", 0.375, 0.625, 0.2196], ["Ge", 0.625, 0.375, 0.2196], ["Ge", 0.875, 0.125, 0.2196], ["Ge", 0.625, 0.875, 0.2196], ["Ge", 0.875, 0.625, 0.2196], ["Ge", 0.0, 0.25, 0.1757], ["Ge", 0.25, 0.0, 0.1757], ["Ge", 0.0, 0.75, 0.1757], ["Ge", 0.25, 0.5, 0.1757], ["Ge", 0.5, 0.25, 0.1757], ["Ge", 0.75, 0.0, 0.1757], ["Ge", 0.5, 0.75, 0.1757], ["Ge", 0.75, 0.5, 0.1757], ["Ge", 0.125, 0.125, 0.1318], ["Ge", 0.375, 0.375, 0.1318], ["Ge", 0.125, 0.625, 0.1318], ["Ge", 0.375, 0.875, 0.1318], ["Ge", 0.625, 0.125, 0.1318], ["Ge", 0.875, 0.375, 0.1318], ["Ge", 0.625, 0.625, 0.1318], ["Ge", 0.875, 0.875, 0.1318], ["Ge", 0.9965, 0.0006, 0.0867], ["Ge", 0.2504, 0.256, 0.087], ["Ge", 0.9915, 0.5073, 0.0891], ["Ge", 0.2487, 0.7554, 0.0862], ["Ge", 0.4909, 0.0082, 0.0867], ["Ge", 0.7471, 0.2558, 0.087], ["Ge", 0.497, 0.499, 0.0868], ["Ge", 0.7476, 0.7579, 0.0868], ["Ge", 0.1171, 0.3848, 0.0481], ["Ge", 0.3773, 0.1412, 0.0396], ["Ge", 0.1286, 0.8875, 0.0407], ["Ge", 0.3739, 0.627, 0.0438], ["Ge", 0.6245, 0.381, 0.041], ["Ge", 0.8691, 0.1273, 0.0445], ["Ge", 0.6189, 0.8858, 0.0449], ["Ge", 0.8771, 0.6358, 0.0429], ["Ge", 0.0031, 0.2515, 0.0056], ["Ge", 0.225, 0.0438, 0.9972], ["Ge", 0.0236, 0.7396, 0.9979], ["Ge", 0.2241, 0.5195, 0.0034], ["Ge", 0.5284, 0.2389, 0.9927], ["Ge", 0.7274, 0.0225, 0.0004], ["Ge", 0.5124, 0.7445, 0.0028], ["Ge", 0.7286, 0.536, 0.0005], ["O", 0.0068, 0.0634, 0.8001], ["Y", 0.3698, 0.8753, 0.5328], ["O", 0.993, 0.4197, 0.6538], ["O", 0.2166, 0.2176, 0.6416], ["O", 0.2451, 0.5704, 0.8959], ["O", 0.8212, 0.2856, 0.4802], ["Y", 0.3338, 0.0961, 0.599], ["Zr", 0.3666, 0.3324, 0.6566], ["O", 0.0115, 0.6727, 0.7151], ["O", 0.7645, 0.4998, 0.9493], ["O", 0.5109, 0.2349, 0.5509], ["O", 0.6298, 0.623, 0.4626], ["O", 0.1356, 0.6252, 0.4554], ["O", 0.5012, 0.9645, 0.492], ["Zr", 0.084, 0.6717, 0.9044], ["O", 0.2239, 0.0468, 0.8518], ["Y", 0.9153, 0.8834, 0.5281], ["Zr", 0.627, 0.0762, 0.8453], ["O", 0.9289, 0.3352, 0.9689], ["O", 0.773, 0.5093, 0.8725], ["O", 0.2773, 0.4221, 0.9665], ["Y", 0.1507, 0.1304, 0.9088], ["Zr", 0.1516, 0.1552, 0.5193], ["O", 0.8189, 0.4271, 0.7175], ["O", 0.6346, 0.6577, 0.9819], ["O", 0.7283, 0.9068, 0.7275], ["O", 0.447, 0.7467, 0.8656], ["O", 0.7806, 0.4637, 0.7964], ["O", 0.0491, 0.4566, 0.5695], ["O", 0.5635, 0.1253, 0.7218], ["O", 0.9709, 0.2491, 0.7282], ["O", 0.2318, 0.2841, 0.7948], ["O", 0.4411, 0.4627, 0.6904], ["O", 0.9793, 0.7728, 0.9461], ["Y", 0.3212, 0.4311, 0.7485], ["O", 0.444, 0.6996, 0.6422], ["Y", 0.6211, 0.4822, 0.7173], ["O", 0.9667, 0.196, 0.6329], ["O", 0.4351, 0.8077, 0.9616], ["O", 0.0006, 0.5674, 0.8019], ["Zr", 0.1268, 0.8266, 0.6015], ["O", 0.2449, 0.0217, 0.5403], ["Y", 0.1263, 0.5945, 0.529], ["O", 0.273, 0.2779, 0.4881], ["Zr", 0.3837, 0.4238, 0.9174], ["O", 0.7476, 0.1891, 0.8073], ["O", 0.6436, 0.122, 0.4639], ["O", 0.4537, 0.5816, 0.9332], ["Y", 0.9035, 0.1607, 0.8502], ["O", 0.4788, 0.9801, 0.579], ["O", 0.0202, 0.2759, 0.8898], ["O", 0.2954, 0.7812, 0.4821], ["O", 0.6339, 0.9629, 0.7985], ["O", 0.6314, 0.1281, 0.9767], ["Zr", 0.6554, 0.7918, 0.7726], ["O", 0.8314, 0.7525, 0.7821], ["O", 0.4493, 0.4096, 0.6006], ["Y", 0.0894, 0.9139, 0.8373], ["Y", 0.6406, 0.612, 0.907], ["Y", 0.379, 0.8945, 0.8221], ["O", 0.7826, 0.1341, 0.6831], ["O", 0.965, 0.9436, 0.6697], ["Y", 0.4282, 0.7459, 0.7026], ["O", 0.7758, 0.288, 0.8812], ["O", 0.9925, 0.9503, 0.5885], ["Zr", 0.9363, 0.4254, 0.7645], ["Zr", 0.8372, 0.6466, 0.8312], ["O", 0.7645, 0.7519, 0.8873], ["Y", 0.8554, 0.8145, 0.6935], ["Y", 0.6126, 0.0676, 0.5421], ["Zr", 0.3852, 0.3644, 0.5363], ["O", 0.4657, 0.7715, 0.7777], ["O", 0.1072, 0.4609, 0.7366], ["Y", 0.1014, 0.0747, 0.6681], ["O", 0.7413, 0.3751, 0.5703], ["Zr", 0.8868, 0.3974, 0.9121], ["O", 0.4657, 0.1873, 0.6408], ["Y", 0.7309, 0.0884, 0.7485], ["Zr", 0.674, 0.3751, 0.8382], ["Zr", 0.8589, 0.8899, 0.9072], ["Zr", 0.3878, 0.0898, 0.7254], ["Y", 0.3616, 0.1826, 0.8359], ["O", 0.8096, 0.7971, 0.481], ["O", 0.267, 0.7555, 0.5717], ["O", 0.2023, 0.8003, 0.8905], ["O", 0.2247, 0.4494, 0.6421], ["Zr", 0.0953, 0.1855, 0.7682], ["O", 0.6523, 0.6652, 0.8205], ["O", 0.5459, 0.2416, 0.8397], ["O", 0.2501, 0.2569, 0.5643], ["O", 0.0169, 0.0138, 0.4931], ["Zr", 0.8491, 0.0279, 0.6165], ["O", 0.2141, 0.9653, 0.6287], ["Y", 0.465, 0.6005, 0.8169], ["O", 0.7707, 0.0204, 0.876], ["O", 0.1372, 0.68, 0.6366], ["O", 0.1074, 0.1529, 0.9805], ["O", 0.6212, 0.6776, 0.7218], ["O", 0.4694, 0.0229, 0.8618], ["O", 0.5344, 0.4731, 0.8669], ["O", 0.9829, 0.496, 0.4896], ["O", 0.7458, 0.9082, 0.6422], ["O", 0.4878, 0.3065, 0.9462], ["O", 0.2774, 0.3074, 0.8824], ["O", 0.3432, 0.2634, 0.7146], ["Zr", 0.1409, 0.652, 0.7679], ["O", 0.3829, 0.0541, 0.7836], ["O", 0.4329, 0.9451, 0.6918], ["Y", 0.1399, 0.4141, 0.8464], ["O", 0.2963, 0.5146, 0.5458], ["Zr", 0.6155, 0.3088, 0.6023], ["O", 0.0359, 0.7481, 0.5513], ["O", 0.1396, 0.1424, 0.4504], ["O", 0.2625, 0.017, 0.9467], ["O", 0.9775, 0.7594, 0.8617], ["O", 0.9985, 0.3125, 0.808], ["O", 0.1871, 0.0841, 0.7281], ["Zr", 0.0944, 0.3244, 0.6075], ["Y", 0.33, 0.5963, 0.6094], ["Y", 0.8952, 0.3705, 0.5327], ["O", 0.2592, 0.6272, 0.72], ["O", 0.0228, 0.2287, 0.5511], ["O", 0.1343, 0.6335, 0.975], ["O", 0.506, 0.4597, 0.7732], ["O", 0.9989, 0.0083, 0.8902], ["O", 0.1942, 0.803, 0.7946], ["O", 0.4741, 0.4373, 0.4872], ["O", 0.6843, 0.3589, 0.6588], ["Y", 0.5972, 0.0348, 0.6599], ["O", 0.0079, 0.5165, 0.8893], ["O", 0.7975, 0.9421, 0.9615], ["Zr", 0.8528, 0.2975, 0.6745], ["Zr", 0.0967, 0.5507, 0.6788], ["Zr", 0.3529, 0.7229, 0.9142], ["O", 0.2588, 0.5443, 0.803], ["O", 0.6867, 0.1395, 0.6063], ["O", 0.7827, 0.9886, 0.5571]]}, "structure_after_r2scan": {"lattice_angstrom": [[11.361, 0.0, 0.0], [0.0, 11.361, 0.0], [0.0, 0.0, 32.333]], "sites_fractional": [["Ge", 0.0267, 0.0253, 0.4369], ["Ge", 0.2489, 0.2491, 0.4318], ["Ge", 0.0166, 0.526, 0.4385], ["Ge", 0.2383, 0.7301, 0.4356], ["Ge", 0.5269, 0.0131, 0.4423], ["Ge", 0.735, 0.2274, 0.4401], ["Ge", 0.5263, 0.5131, 0.4442], ["Ge", 0.7335, 0.7283, 0.4408], ["Ge", 0.1242, 0.3846, 0.3941], ["Ge", 0.3875, 0.1225, 0.3962], ["Ge", 0.1282, 0.8744, 0.3953], ["Ge", 0.383, 0.6179, 0.3972], ["Ge", 0.6279, 0.3732, 0.398], ["Ge", 0.8732, 0.1223, 0.3956], ["Ge", 0.6266, 0.87, 0.3972], ["Ge", 0.8716, 0.626, 0.3953], ["Ge", 0.999, 0.251, 0.3519], ["Ge", 0.254, 0.0011, 0.3519], ["Ge", 0.9982, 0.7517, 0.3516], ["Ge", 0.2543, 0.5028, 0.3508], ["Ge", 0.5035, 0.2534, 0.3516], ["Ge", 0.7497, 0.9958, 0.3518], ["Ge", 0.4988, 0.7501, 0.3522], ["Ge", 0.7508, 0.4967, 0.3518], ["Ge", 0.125, 0.125, 0.3074], ["Ge", 0.375, 0.375, 0.3074], ["Ge", 0.125, 0.625, 0.3074], ["Ge", 0.375, 0.875, 0.3074], ["Ge", 0.625, 0.125, 0.3074], ["Ge", 0.875, 0.375, 0.3074], ["Ge", 0.625, 0.625, 0.3074], ["Ge", 0.875, 0.875, 0.3074], ["Ge", 0.0, 0.0, 0.2635], ["Ge", 0.25, 0.25, 0.2635], ["Ge", 0.0, 0.5, 0.2635], ["Ge", 0.25, 0.75, 0.2635], ["Ge", 0.5, 0.0, 0.2635], ["Ge", 0.75, 0.25, 0.2635], ["Ge", 0.5, 0.5, 0.2635], ["Ge", 0.75, 0.75, 0.2635], ["Ge", 0.125, 0.375, 0.2196], ["Ge", 0.375, 0.125, 0.2196], ["Ge", 0.125, 0.875, 0.2196], ["Ge", 0.375, 0.625, 0.2196], ["Ge", 0.625, 0.375, 0.2196], ["Ge", 0.875, 0.125, 0.2196], ["Ge", 0.625, 0.875, 0.2196], ["Ge", 0.875, 0.625, 0.2196], ["Ge", 0.0, 0.25, 0.1757], ["Ge", 0.25, 0.0, 0.1757], ["Ge", 0.0, 0.75, 0.1757], ["Ge", 0.25, 0.5, 0.1757], ["Ge", 0.5, 0.25, 0.1757], ["Ge", 0.75, 0.0, 0.1757], ["Ge", 0.5, 0.75, 0.1757], ["Ge", 0.75, 0.5, 0.1757], ["Ge", 0.125, 0.125, 0.1318], ["Ge", 0.375, 0.375, 0.1318], ["Ge", 0.125, 0.625, 0.1318], ["Ge", 0.375, 0.875, 0.1318], ["Ge", 0.625, 0.125, 0.1318], ["Ge", 0.875, 0.375, 0.1318], ["Ge", 0.625, 0.625, 0.1318], ["Ge", 0.875, 0.875, 0.1318], ["Ge", 0.9973, 0.999, 0.0871], ["Ge", 0.2502, 0.2544, 0.0874], ["Ge", 0.9922, 0.5051, 0.0893], ["Ge", 0.2505, 0.7537, 0.0865], ["Ge", 0.4935, 0.0045, 0.0867], ["Ge", 0.7477, 0.2545, 0.0873], ["Ge", 0.4982, 0.4978, 0.087], ["Ge", 0.7493, 0.7543, 0.0868], ["Ge", 0.114, 0.3794, 0.0479], ["Ge", 0.3755, 0.1363, 0.0402], ["Ge", 0.1278, 0.8831, 0.0409], ["Ge", 0.3747, 0.6244, 0.0432], ["Ge", 0.6238, 0.3773, 0.0406], ["Ge", 0.8686, 0.1245, 0.0448], ["Ge", 0.6209, 0.8801, 0.044], ["Ge", 0.8744, 0.6276, 0.0418], ["Ge", 0.9994, 0.2474, 0.0044], ["Ge", 0.2238, 0.039, 0.998], ["Ge", 0.0223, 0.733, 0.9996], ["Ge", 0.2245, 0.5126, 0.0047], ["Ge", 0.5258, 0.2339, 0.9939], ["Ge", 0.729, 0.0188, 0.0002], ["Ge", 0.5162, 0.737, 0.0017], ["Ge", 0.7291, 0.5259, 0.9976], ["O", 0.0333, 0.0514, 0.799], ["Y", 0.3522, 0.8709, 0.5346], ["O", 0.0019, 0.4144, 0.6523], ["O", 0.2062, 0.2111, 0.6401], ["O", 0.245, 0.5652, 0.8987], ["O", 0.804, 0.2836, 0.4827], ["Y", 0.3167, 0.1013, 0.5958], ["Zr", 0.3633, 0.3249, 0.6578], ["O", 0.0194, 0.656, 0.72], ["O", 0.7584, 0.4842, 0.9461], ["O", 0.5022, 0.2308, 0.551], ["O", 0.6293, 0.6228, 0.4613], ["O", 0.1287, 0.629, 0.4565], ["O", 0.487, 0.9633, 0.4918], ["Zr", 0.0863, 0.6579, 0.9078], ["O", 0.2298, 0.0431, 0.8568], ["Y", 0.9075, 0.8872, 0.5284], ["Zr", 0.6361, 0.0493, 0.8368], ["O", 0.925, 0.3185, 0.9648], ["O", 0.7729, 0.4912, 0.8668], ["O", 0.2742, 0.4156, 0.9675], ["Y", 0.1486, 0.1276, 0.9093], ["Zr", 0.1453, 0.1579, 0.5148], ["O", 0.8386, 0.4445, 0.71], ["O", 0.6367, 0.6494, 0.9805], ["O", 0.7592, 0.8721, 0.7327], ["O", 0.4437, 0.7371, 0.8637], ["O", 0.7574, 0.4056, 0.7836], ["O", 0.0394, 0.4608, 0.5692], ["O", 0.5582, 0.0805, 0.71], ["O", 0.9672, 0.2499, 0.7257], ["O", 0.2325, 0.2689, 0.7948], ["O", 0.4487, 0.4446, 0.6948], ["O", 0.9778, 0.7645, 0.9481], ["Y", 0.3261, 0.4111, 0.7508], ["O", 0.4452, 0.6902, 0.6399], ["Y", 0.6365, 0.4542, 0.7224], ["O", 0.9653, 0.2058, 0.6252], ["O", 0.442, 0.8024, 0.9605], ["O", 0.0024, 0.5439, 0.8041], ["Zr", 0.0994, 0.8227, 0.6076], ["O", 0.2417, 0.0273, 0.5357], ["Y", 0.1172, 0.6013, 0.5316], ["O", 0.2724, 0.2772, 0.4854], ["Zr", 0.3798, 0.4175, 0.9174], ["O", 0.7604, 0.12, 0.7961], ["O", 0.6333, 0.1194, 0.4625], ["O", 0.4545, 0.5757, 0.9329], ["Y", 0.9058, 0.1405, 0.8432], ["O", 0.4679, 0.9733, 0.5807], ["O", 0.0169, 0.266, 0.8856], ["O", 0.2898, 0.7812, 0.4819], ["O", 0.6049, 0.9167, 0.7963], ["O", 0.6304, 0.1247, 0.9785], ["Zr", 0.6637, 0.7544, 0.7725], ["O", 0.8376, 0.7144, 0.7846], ["O", 0.4474, 0.3997, 0.6021], ["Y", 0.1095, 0.9037, 0.8402], ["Y", 0.6389, 0.5984, 0.904], ["Y", 0.4089, 0.8792, 0.8136], ["O", 0.8347, 0.1102, 0.6777], ["O", 0.9965, 0.8784, 0.6635], ["Y", 0.4302, 0.7118, 0.7027], ["O", 0.7749, 0.2707, 0.8712], ["O", 0.9755, 0.961, 0.5897], ["Zr", 0.934, 0.414, 0.7616], ["Zr", 0.8512, 0.6389, 0.8382], ["O", 0.7721, 0.7358, 0.8897], ["Y", 0.8729, 0.7744, 0.6953], ["Y", 0.5984, 0.0668, 0.5393], ["Zr", 0.3818, 0.364, 0.5358], ["O", 0.4695, 0.7311, 0.7739], ["O", 0.1133, 0.4422, 0.7381], ["Y", 0.0784, 0.0637, 0.6623], ["O", 0.7378, 0.3609, 0.5756], ["Zr", 0.8797, 0.378, 0.9067], ["O", 0.4488, 0.1727, 0.6399], ["Y", 0.7319, 0.0564, 0.7337], ["Zr", 0.6546, 0.3673, 0.8325], ["Zr", 0.865, 0.8819, 0.9071], ["Zr", 0.3781, 0.0687, 0.7201], ["Y", 0.3655, 0.1665, 0.8357], ["O", 0.8093, 0.7966, 0.4801], ["O", 0.2431, 0.7495, 0.5714], ["O", 0.1986, 0.7917, 0.8961], ["O", 0.2302, 0.4435, 0.6427], ["Zr", 0.101, 0.1774, 0.7642], ["O", 0.6528, 0.6418, 0.8241], ["O", 0.5582, 0.218, 0.8311], ["O", 0.2416, 0.2593, 0.5616], ["O", 0.0144, 0.0126, 0.4913], ["Zr", 0.8228, 0.0252, 0.6154], ["O", 0.201, 0.9648, 0.6226], ["Y", 0.4553, 0.5842, 0.8188], ["O", 0.7728, 0.995, 0.8711], ["O", 0.1375, 0.6671, 0.6392], ["O", 0.1064, 0.1474, 0.982], ["O", 0.6339, 0.6494, 0.7214], ["O", 0.4748, 0.0114, 0.857], ["O", 0.5246, 0.4561, 0.8686], ["O", 0.977, 0.495, 0.4894], ["O", 0.7301, 0.9048, 0.6438], ["O", 0.4829, 0.2998, 0.9475], ["O", 0.2786, 0.3003, 0.8816], ["O", 0.3399, 0.2471, 0.7147], ["Zr", 0.1448, 0.6339, 0.7704], ["O", 0.3714, 0.0438, 0.7791], ["O", 0.4093, 0.9106, 0.6911], ["Y", 0.1316, 0.3957, 0.8435], ["O", 0.2884, 0.5105, 0.5461], ["Zr", 0.6087, 0.2965, 0.6063], ["O", 0.0121, 0.7465, 0.5568], ["O", 0.1331, 0.1446, 0.447], ["O", 0.2621, 0.0131, 0.9478], ["O", 0.9848, 0.7528, 0.8638], ["O", 0.9962, 0.2946, 0.8045], ["O", 0.1759, 0.075, 0.72], ["Zr", 0.0932, 0.3226, 0.6039], ["Y", 0.319, 0.5972, 0.6084], ["Y", 0.8856, 0.3725, 0.5333], ["O", 0.2626, 0.6068, 0.7216], ["O", 0.018, 0.2347, 0.5456], ["O", 0.1304, 0.6248, 0.9774], ["O", 0.5114, 0.4349, 0.78], ["O", 0.0004, 0.0004, 0.8892], ["O", 0.2031, 0.7831, 0.7967], ["O", 0.4733, 0.4405, 0.4879], ["O", 0.6864, 0.3271, 0.6639], ["Y", 0.5514, 0.9855, 0.6463], ["O", 0.9997, 0.5088, 0.8893], ["O", 0.8003, 0.9453, 0.9599], ["Zr", 0.8684, 0.2951, 0.6722], ["Zr", 0.1064, 0.5371, 0.6808], ["Zr", 0.3551, 0.7189, 0.914], ["O", 0.2605, 0.5247, 0.8051], ["O", 0.6663, 0.1239, 0.6068], ["O", 0.7645, 0.9846, 0.5543]]}, "definitions": "The barrier for holes is the channel's valence edge less the insulator's, and that for electrons is the insulator's conduction edge less the channel's. By our own rule, the glass's valence edge passes over one filled level for every 20 anions, which in oxides usually puts it 0.2 to 0.7 eV under the highest, and with nitrogen can put it further. Its conduction edge passes over up to as many empty levels that are spread over fewer than ten atoms.", "run_times": ["r²SCAN and HSE06 on the channel's crystal in our DFT code (8 atoms): 44 s on 16 vCPUs (Intel Xeon).", "melt, quench and vibrations of the glass with PET-MAD, 6 runs (99 atoms): 1,968 to 2,516 s each on 4 vCPUs (AMD EPYC).", "r²SCAN relaxation of the glass in our DFT code, 6 runs (99 atoms): 97 to 996 s each on 16 vCPUs (AMD EPYC, Intel Xeon).", "levels of the glass in our DFT code, once with HSE06 and twice with dielectric-dependent PBE0, 6 runs (99 atoms): 216 to 471 s each on 16 vCPUs (AMD EPYC, Intel Xeon).", "melt and quench of the insulator on the channel with PET-MAD, 10 runs (225 atoms): 667 to 1,393 s each on 16 vCPUs (AMD EPYC, Intel Xeon).", "r²SCAN relaxation of the stack in our DFT code, 10 runs (225 atoms): 245 to 589 s each on 16 vCPUs (AMD EPYC, Intel Xeon)."]}